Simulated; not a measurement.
{"formula": "Y2V2Si2C", "space_group": "C2/m", "property": "relaxed structure and formation energy", "method": {"name": "r²SCAN", "program": "dft", "known_error": "On magnetic metals in our tests, it missed measured formation enthalpies by 0.08 eV per atom and volumes by 2% on average. Its competing phases and elements may have used any of our builds. Put on one zero, their energies agreed within 0.13 meV per atom in nine of ten, but about one magnetic run in fifty ended in another state."}, "notes": ["A learned potential took the relaxation's first steps, and DFT finished it. No distortion of lower symmetry was looked for, except any that an order of spins or orbitals brings, so the crystal may be unstable against one.", "The hull is built from a list of measured and predicted phases of these elements, in the same method. Most of those were relaxed by a learned potential and then loosely by DFT, which in a few left the potential's cell as it was.", "In our tests the cohesive energies of 22 transition metals missed by 0.4 eV per atom on average, and a compound carries its elements' errors in proportion.", "The states at the Fermi level are averaged over about 0.1 eV.", "The formation energy is relative to hcp Y (ferromagnetic in r²SCAN, unlike the real metal; the moments lower that metal by about 40 meV per Y atom), bcc V, diamond Si and graphite.", "Our list of phases has no other structure of this formula, so none was compared."], "caution": "Some of these results are doubtful; see the notes after them.", "values": {"formation_energy_eV_per_atom": -0.704, "energy_above_hull_meV_per_atom": 56, "cohesive_energy_eV_per_atom": 5.64, "band_gap_eV": 0.0, "states_at_fermi_level_per_eV_per_atom": 0.44, "unenhanced_sommerfeld_coefficient_mJ_per_K2_per_mol_of_atoms": 1.04, "density_g_per_cm3": 4.86, "volume_Å3_per_atom": 16.98, "magnetic_order": "antiferromagnetic", "kind_of_order_is_decided_in_this_method": true, "net_moment_μB_per_formula_unit": 0.0, "dimensions_of_bonding": 3, "is_polar": false, "nearest_neighbours_Å": {"V–C": 1.96, "V–Si": 2.49, "Y–C": 2.57}, "neighbours": {"Y": "2 C at 2.57 Å (96° apart), 5 Si (2 at 3.01, 1 at 3.05 and 2 at 3.06 Å), 5 V (2 at 3.21, 2 at 3.26 and 1 at 3.30 Å) and 1 Y at 3.46 Å", "V": "1 C at 1.96 Å, 3 Si (2 at 2.49 and 1 at 2.54 Å), 2 V at 2.66 Å and 5 Y (2 at 3.21, 2 at 3.26 and 1 at 3.30 Å)", "Si": "3 V (2 at 2.49 and 1 at 2.54 Å), 1 Si at 2.49 Å and 5 Y (2 at 3.01, 1 at 3.05 and 2 at 3.06 Å)", "C": "2 V at 1.96 Å (180° apart) and 4 Y at 2.57 Å [CV₂Y₄ octahedron, angles 84 to 96°]"}, "lowest_mixture_of_other_formulas": [{"formula": "YSi", "space_group": "Cmcm", "share_of_atoms": 0.571, "formation_energy_eV_per_atom": -0.9, "structure_is_from": "the Materials Project"}, {"formula": "V2C", "space_group": "Pnma", "share_of_atoms": 0.429, "formation_energy_eV_per_atom": -0.572, "structure_is_by_analogy": true}], "energy_above_that_mixture_meV_per_atom": 56}, "structure": {"cell": {"a": 10.838, "b": 3.812, "c": 7.069, "beta": 125.51}, "sites": [["Y", "4i", 0.4315, 0, 0.7096], ["V", "4i", 0.206, 0, 0.0803], ["Si", "4i", 0.1358, 0, 0.6694], ["C", "2a", 0, 0, 0]], "relaxed_in": "r²SCAN", "before_relaxation": {"source": "a calculated one from the Alexandria database", "space_group": "C2/m", "cell": {"a": 10.871, "b": 3.808, "c": 7.083, "beta": 125.63}, "sites": [["Y", "4i", 0.431, 0, 0.7094], ["V", "4i", 0.2059, 0, 0.0794], ["Si", "4i", 0.1363, 0, 0.6706], ["C", "2a", 0, 0, 0]]}}, "notes_on_the_results": {"notes": ["The V₂C in the mixture lies 9 meV per atom below a measured form, which is in space group Pbcn (COD 1533881).", "Only some starts reach its moments, and DFT often gives such a metal moments that the real one lacks, so this one's may not be real."]}, "run_times": {"relaxation_and_ground_state": ["The learned potential PET-OMat, first guess at the structure, which DFT may not use (7 atoms): 10 s on 4 vCPUs (AMD EPYC).", "r²SCAN single point, 11 runs (7 atoms): from 12 s (288 k-points, light settings) to 40 s (288 k-points, spin-polarised, light settings) on 4 vCPUs (Intel Xeon), summing to 4.0 min.", "r²SCAN single point, 14 runs: from 7 s (7 atoms, 900 k-points) to 46 s (14 atoms, 150 k-points, spin-polarised, light settings) on 16 vCPUs (Intel Xeon), summing to 5.1 min.", "r²SCAN relaxation, 3 runs: from 11 s (7 atoms, 360 k-points, 6 steps) to 37 s (14 atoms, 180 k-points, spin-polarised, 5 steps) on 16 vCPUs (Intel Xeon), summing to 68 s.", "r²SCAN single point with band energies (14 atoms, 450 k-points, bands at 264 k-points, spin-polarised): 73 s on 16 vCPUs (Intel Xeon).", "Together these used 2.3 vCPU-hours."]}}